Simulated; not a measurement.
{"formula": "Ir2Se3", "space_group": "R-3c", "property": "electronic permittivity and Born charges", "method": {"name": "HSE06 perturbation theory, with the ions held, on the structure from r²SCAN", "program": "dft", "known_error": "In our tests of HSE06 on 19 crystals without moments, the electronic permittivity was typically 2% from the measured one, and at worst 35% too low."}, "notes": ["The indices and the reflectance, at normal incidence, hold well below the gap and above the vibrations, and the polarisability is by Clausius and Mossotti's relation. A single permittivity is a mean over directions, and the single index and the reflectance follow from the mean electronic permittivity. The principal indices are listed lowest first, and the birefringence is their spread.", "Tensors have x along a and y in the plane of a and b, and a Born tensor is that of the atom at its site's listed position, with a row for each direction of the field.", "The structure's stability wasn't tested in HSE06.", "The values leave out spin–orbit coupling."], "caution": "Some of these results are doubtful; see the notes after them.", "structure": {"cell": {"a": 6.32, "c": 16.554}, "sites": [["Ir", "12c", 0, 0, 0.1485], ["Se", "18e", 0.2967, 0, 0.25]], "relaxed_in": "r²SCAN", "starting_structure": "a calculated one from the Alexandria database"}, "values": {"electronic_permittivity": 15.7, "refractive_index": 3.97, "principal_refractive_indices": [3.945, 3.945, 4.011], "birefringence": 0.066, "reflectance_below_the_gap": 0.357, "electronic_polarisability_Å3_per_formula_unit": 18.9, "electronic_permittivity_tensor": [[15.6, 0, 0], [0, 15.6, 0], [0, 0, 16.1]], "born_charges_e": [{"site": "Ir", "mean": -1.36, "tensor": [[-1.39, 0.74, 0], [-0.74, -1.39, 0], [0, 0, -1.32]]}, {"site": "Se", "mean": 0.91, "tensor": [[0.36, 0, 0], [0, 1.49, 0.77], [0, 0.71, 0.88]]}]}, "ground_state": {"method": "r²SCAN", "program": "dft", "energy_above_hull_meV_per_atom": 47, "magnetic_order": "none"}, "notes_on_the_results": {"notes": ["Where the gap without exact exchange is narrow or closed, as it is here, HSE06's electronic permittivity can be far off.", "The remaining notes are on the crystal's structure and ground state.", "At its size, the gap in r²SCAN is typically 20 to 40% too narrow, by our tests, and can be under half the real one."]}, "run_times": {"this_property": ["HSE06 single point (10 atoms, 50 k-points): 16 s on 16 vCPUs (Intel Xeon).", "HSE06 DFPT permittivity and Born charges with their ground state (10 atoms, 50 k-points, further k-points of its own for the field's response): 4.1 min on 16 vCPUs (Intel Xeon).", "Together these used 70 vCPU-minutes."]}}